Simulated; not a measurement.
{"formula": "Zr6ZnSn", "space_group": "Pm-3", "property": "surface energy and work function", "of": {"face": "(1 0 0)", "terminations": ["half a plane of Zr, with Zr2Zn at 1.37 Å beneath it as cut", "half a plane of Zr, with Zr2Sn at 1.42 Å beneath it as cut"]}, "method": {"name": "r²SCAN on a slab", "program": "dft", "known_error": "In our r²SCAN tests, work functions were 0.2 eV too low on average and up to 0.7 (37 faces of 16 crystals), and five elements' mean surface energies within 21% of measurement; compounds' are untested."}, "notes": ["The surface stress is rough: in our test on one face of a metal, it went from 0.8 to 1.9 N/m with the mesh and the thickness.", "The cut leaves half of one plane on each side, and a face that ends in a whole plane can have very different values.", "The cut breaks 29.0 Zr–Zr (2.73 to 3.41 Å), 9.7 Zr–Sn (3.12 Å) and 9.7 Zr–Zn (3.10 Å) bonds per nm², for the two new faces together.", "The slab's two sides differ, so its energy and stress are their means, and any pair of numbers is in the order of the terminations.", "The slab is bare and stoichiometric. A learned potential (PET-OMat) chose its cut and starting positions, from which r²SCAN relaxed it, with its middle held. A reconstruction may have been missed, and no other thickness was tried.", "The values leave out spin–orbit coupling."], "structure": {"cell": {"a": 5.569}, "sites": [["Zr", "6f", 0.2453, 0, 0.5], ["Zn", "1a", 0, 0, 0], ["Sn", "1b", 0.5, 0.5, 0.5]], "relaxed_in": "r²SCAN", "starting_structure": "a calculated one from the Alexandria database", "slab": {"atoms": 48, "thickness_A": 16.7, "surface_cell": {"a": 7.88, "b": 7.88, "gamma": 90.0}}}, "values": {"mean_surface_energy_J_per_m2": 1.7, "work_function_eV": [3.56, 3.36], "mean_tensile_surface_stress_averaged_over_directions_N_per_m": 1.6, "outer_atoms_move_out_from_slab_middle_A": [{"Zr": -0.22}, {"Zr": -0.12}]}, "ground_state": {"method": "r²SCAN", "program": "dft", "energy_above_hull_meV_per_atom": 44, "magnetic_order": "none"}, "notes_on_the_results": {"notes": ["Another cut of this face gives 1.74 J/m², as the mean of its two sides."]}, "run_times": {"this_property": ["The learned potential PET-OMat, first guess at the structure, which DFT may not use (8 atoms): 11 s on 4 vCPUs (AMD EPYC).", "The learned potential PET-OMat, screening and relaxations of candidate slabs, 3 runs (at most 112 atoms): from 35 s (1 face) to 2.7 min (9 faces) on 16 vCPUs, summing to 3.9 min.", "r²SCAN relaxation in a fixed cell, 6 runs (cell with vacuum): from 25 s (24 atoms, 49 k-points, 5 steps) to 2.2 min (48 atoms, 21 k-points, 7 steps) on 16 vCPUs, summing to 6.8 min.", "r²SCAN single point, 9 runs: from 15 s (16 atoms, 588 k-points) to 3.5 min (48 atoms, 49 k-points, cell with vacuum) on 16 vCPUs, summing to 11 min.", "r²SCAN single point, 3 runs (8 atoms): from 46 s (1,200 k-points) to 2.6 min (1,218 k-points) on 4 vCPUs (Intel Xeon), summing to 4.7 min.", "Together these used 6.1 vCPU-hours.", "These runs were for 6 cuts of its faces together."]}}